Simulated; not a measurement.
{"formula": "Sr4SnI4", "space_group": "C2/m", "property": "Mössbauer parameters", "of": {"nucleus": "119Sn"}, "method": {"name": "r²SCAN+rVV10", "program": "dft", "known_error": "In our tests its isomer shifts missed 27 measured ones by 0.12 mm/s on average, and its splittings were typically a quarter off, and too large for tin(II)."}, "notes": ["The parameters are for atoms at rest. Velocities are for the γ ray of 23.87 keV. The splitting has the sign of eQVzz, for the excited level's tabulated quadrupole moment Q of −132 mb (Stone, IAEA, INDC(NDS)-0833, 2021).", "The isomer shift is against CaSnO₃ or SnO₂, from the density at the nucleus by a straight line that is fitted to the measured shifts of 27 sites. How well it ranks similar crystals hasn't been tested.", "Spin–orbit coupling is left out, which can move the gradients at and beside Sn and I. In our tests it moved some heavy elements' by next to nothing, and Bi's in Bi₂Se₃ by over half.", "Where the asymmetry is near 1, the signs and Vzz's axis say little."], "caution": "The crystal's structure or ground state is in some doubt; see the notes after the results.", "values": {"sites": {"Sn": {"isomer_shift_mm_per_s": 1.85, "quadrupole_splitting_mm_per_s": 0.31, "Vzz_1e21_V_per_m2": 3.23, "asymmetry": 0.98}}}, "structure": {"cell": {"a": 15.753, "b": 4.816, "c": 11.434, "beta": 118.91}, "sites": [["Sr", "4i", 0.1854, 0, 0.285], ["Sr", "4i", 0.4128, 0, 0.0963], ["Sn", "2a", 0, 0, 0], ["I", "4i", 0.195, 0, 0.7931], ["I", "4i", 0.3905, 0, 0.5817]], "relaxed_in": "r²SCAN+rVV10", "starting_structure": "a guess, made by putting other elements into another crystal's structure, and relaxing or resizing it with learned potentials"}, "ground_state": {"method": "r²SCAN+rVV10", "program": "dft", "energy_above_hull_meV_per_atom": 0, "magnetic_order": "none"}, "notes_on_the_results": {"notes": ["At Sn the asymmetry is so near 1 that the quadrupole splitting and Vzz have no sign.", "By Löwdin's projections, Sn's valence shell holds 1.32 s and 3.57 p electrons, of which the p orbital along the axis of Vzz holds 1.17 electrons, and the two across it 1.20 each on average. These counts move charge from anions to cations, so they compare only between sites with like neighbours, and to about 0.03 electron. In our tests an imbalance of under 0.2 electron followed the gradient poorly. In a few test crystals an s electron was worth about +3.6 mm/s of shift, and a p electron −0.4.", "The remaining notes are on the crystal's structure and ground state.", "In r²SCAN+rVV10, a gap as narrow as this crystal's is often half the real one, or less."]}, "run_times": {"this_property": ["r²SCAN+rVV10 single point with electric field gradients (9 atoms, 108 k-points): 46 s on 4 vCPUs (Intel Xeon).", "r²SCAN+rVV10 single point (9 atoms, 108 k-points): 53 s on 4 vCPUs (Intel Xeon).", "Together these used 6.6 vCPU-minutes."]}}